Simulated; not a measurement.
{"formula": "Sn", "space_group": "Fd-3m", "property": "phonon spectrum", "method": {"name": "harmonic phonons by finite displacements in r²SCAN", "program": "The DFT code for the forces and phonopy 4.13 for the interpolation, with our own scripts for the force constants and sums", "known_error": "In our tests on crystals that r²SCAN makes metals without moments, the entropy at 298 K was typically 2% from the measured one and at worst 13% too low (13 crystals), the highest optical frequency at Γ, without any longitudinal shift, typically 4% and at worst 14% (14), and the zone's boundary wasn't tested."}, "notes": ["The force constants are from frozen waves at 8 distinct wavevectors, on a superlattice that is at least 18 Å across.", "The electrons are smeared by 0.15 eV, which weakens any anomaly that comes from the Fermi surface.", "The sums over the modes are given whether or not the crystal survives to each temperature, and leave out anharmonicity, thermal expansion and the electrons' part.", "The k-points can move a metal's low modes far: in our tests a denser mesh raised one by half in one metal, and made a large imaginary one real in another.", "An instability that the Fermi surface causes between the calculated wavevectors could be missed, as could a weak one to a uniform strain.", "The Debye temperature is that of a Debye spectrum with the same mean frequency, and can lie far from the usual one, which rests on the sound waves.", "The dispersion's lines are in the reciprocal axes of the conventional cell, and run from Γ up to the wave that doubles the primitive cell. A point with * is interpolated, which is least sure for the lowest branches, and can make a real mode imaginary.", "The values leave out spin–orbit coupling."], "caution": "The crystal's structure or ground state is in some doubt; see the notes after the results.", "structure": {"origin_choice": 2, "cell": {"a": 6.566}, "sites": [["Sn", "8a", 0.125, 0.125, 0.125]], "relaxed_in": "r²SCAN", "starting_structure": "a measured one from the Crystallography Open Database"}, "values": {"has_imaginary_modes": false, "highest_frequency_cm-1": 189, "optical_frequencies_at_gamma_cm-1": [189, 189, 189], "frequencies_at_zone_boundary_cm-1": {"L": [35, 35, 135, 157, 185, 185], "X": [41, 41, 151, 151, 178, 178]}, "dispersion_cm-1": {"(ζ, 0, 0)": {"ζ = 0": [0, 0, 0, 189, 189, 189], "ζ = 1/4*": [25, 25, 44, 186, 186, 189], "ζ = 1/2": [40, 40, 86, 180, 180, 184], "ζ = 3/4*": [43, 43, 122, 171, 177, 177], "ζ = 1": [41, 41, 151, 151, 178, 178]}, "(ζ, ζ, 0)": {"ζ = 0": [0, 0, 0, 189, 189, 189], "ζ = 1/4*": [26, 38, 63, 184, 186, 187], "ζ = 1/2": [43, 60, 104, 157, 181, 185], "ζ = 3/4*": [48, 58, 133, 140, 178, 183], "ζ = 1": [41, 41, 151, 151, 178, 178]}, "(ζ, ζ, ζ)": {"ζ = 0": [0, 0, 0, 189, 189, 189], "ζ = 1/8*": [18, 18, 42, 187, 188, 188], "ζ = 1/4": [30, 30, 83, 181, 186, 186], "ζ = 3/8*": [34, 34, 117, 168, 185, 185], "ζ = 1/2": [35, 35, 135, 157, 185, 185]}}, "density_of_states": {"bin_width_cm-1": 10, "percent_of_modes": [0, 0, 1, 6, 13, 12, 2, 1, 1, 1, 2, 4, 5, 2, 4, 5, 3, 11, 26]}, "mean_frequency_cm-1": 121, "debye_temperature_of_the_mean_frequency_K": 233, "widest_gap_cm-1": 0, "zero_point_energy_meV_per_atom": 22.5, "vibrational_free_energy_meV_per_atom": {"50 K": 21, "100 K": 14, "200 K": -14, "298 K": -53, "600 K": -217, "1000 K": -494}, "vibrational_entropy_J_per_K_mol_atoms": {"50 K": 8.1, "100 K": 18.7, "200 K": 33.5, "298 K": 42.9, "600 K": 60.0, "1000 K": 72.7}, "isochoric_heat_capacity_J_per_K_mol_atoms": {"50 K": 11.2, "100 K": 18.9, "200 K": 23.1, "298 K": 24.1, "600 K": 24.7, "1000 K": 24.9}, "isochoric_specific_heat_at_298_K_J_per_g_K": 0.203, "mean_on_site_force_constant_N_per_m": {"Sn": 127}, "rms_displacement_along_one_axis_at_298_K_Å": {"Sn": 0.117}, "rms_displacement_along_one_axis_at_0_K_Å": {"Sn": 0.041}}, "measured": ["The measured heat capacity is 25.8 J/(K·mol of atoms), at 298.15 K (quoted by the CRC Handbook of Chemistry and Physics, 2000).", "The measured standard entropy is 44.1 J/(K·mol of atoms), at 298.15 K (quoted by the CRC Handbook of Chemistry and Physics, 2000).", "The measured highest Raman-active phonon that isn't an LO mode is 198 cm⁻¹, at room temperature, by Raman spectroscopy, on a film (Vail et al., arXiv:1903.06723, 2019).", "A measured heat capacity is at constant pressure, and so tends to lie above one at constant volume. It also includes any share of the spins and of the conduction electrons.", "A measured entropy includes any share of the spins and of the conduction electrons, and what expansion adds, which a value at a fixed volume leaves out.", "A measured frequency includes anharmonicity, which a harmonic one leaves out, and a mode that the measurement doesn't see can lie higher.", "Measured: Debye temperature 210 K (gray, calorimetric, low-temperature limit).", "Measured: heat capacity 25.7 J/(mol K), or 25.7 J/(K·mol of atoms) (α, 298 K).", "Measured: heat capacity 25.8 J/(mol K) (grey, 298 K).", "Measured on Sn (alpha-Sn, diamond structure, Fd-3m): highest zone-centre phonon 197 cm⁻¹ (film, Raman spectroscopy).", "Measured on Sn (alpha (diamond cubic), Fd-3m): highest zone-centre phonon 196.7 cm⁻¹ (film, 300 K, Raman mapping).", "Measured: standard entropy 44.14 J/(mol K) (grey, 298 K).", "Measured: standard entropy 44 J/(K·mol of atoms) (grey, 298 K).", "Measured: standard entropy 44 J/(mol K) (grey, 298 K)."], "ground_state": {"method": "r²SCAN", "program": "dft", "energy_above_hull_meV_per_atom": 0, "magnetic_order": "none"}, "notes_on_the_results": {"notes": ["The zone's boundary is listed only where a wave doubles the cell. The softest mode there moves the atoms mostly across the wavevector.", "The spectrum has no gap wider than 6 cm⁻¹.", "The remaining notes are on the crystal's structure and ground state.", "The ground state's bands, in r²SCAN, touch or overlap only slightly, and that functional can close a real gap."]}, "run_times": {"this_property": ["r²SCAN single point (2 atoms, 16×16×16 k-mesh): 2 s on 4 vCPUs (AMD EPYC).", "r²SCAN single point, 10 runs: from 10 s (2 atoms, 16×16×16 k-mesh) to 74 s (8 atoms, 1,024 k-points) on 16 vCPUs, summing to 6.6 min.", "phonopy, phonon spectrum and thermal properties from given force constants (2 atoms): 2 s on 4 vCPUs (AMD EPYC).", "phonopy, phonon density of states from given force constants (2 atoms): 2 s on 4 vCPUs (AMD EPYC).", "phonopy, phonon dispersion from given force constants (2 atoms): 2 s on 4 vCPUs (AMD EPYC).", "Together these used 1.8 vCPU-hours."]}}